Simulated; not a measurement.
{"formula": "BaGe4O9", "space_group": "P321", "property": "elastic stiffness", "method": {"name": "r²SCAN, from the stresses under strains of about 1% with the atoms relaxed, at 0 K", "program": "dft", "known_error": "In our tests of r²SCAN on semiconductors and insulators without moments, the bulk modulus was typically 6% from the measured one (167 crystals), and the shear modulus 4%, mostly too high (57)."}, "notes": ["The constants are the independent ones, in Voigt's notation, with x along a and y in the plane of a and b.", "The first three moduli are a polycrystal's, as Hill's means of Reuss's and Voigt's bounds, and they give the sound speeds and the Debye temperature. The hydrostatic bulk modulus is a single crystal's, in the limit of zero pressure. The minimum conductivity is Cahill's estimate of what vibrations alone would carry in the same solid fully disordered, at high temperature, and isn't the crystal's.", "An elastically stable crystal can still have unstable vibrations.", "The remaining notes are on the crystal's structure and ground state.", "The gap in r²SCAN is typically 20 to 30% too narrow, by our tests."], "values": {"bulk_modulus_GPa": 99.0, "shear_modulus_GPa": 49.1, "young_modulus_GPa": 126, "poisson_ratio": 0.29, "elastically_stable": true, "elastic_constants_GPa": {"C11": 156, "C12": 68.6, "C13": 64.9, "C33": 183, "C44": 52.3, "C14": 3.8}, "density_g_per_cm3": 5.1, "hydrostatic_bulk_modulus_GPa": 98.8, "bulk_modulus_bounds_GPa": [98.8, 99.1], "shear_modulus_bounds_GPa": [48.8, 49.5], "universal_anisotropy_index": 0.08, "bulk_over_shear_modulus": 2.01, "young_moduli_along_x_y_z_GPa": [117, 117, 145], "linear_compressibilities_along_x_y_z_per_TPa": [3.61, 3.61, 2.91], "longitudinal_sound_speed_km_per_s": 5.68, "transverse_sound_speed_km_per_s": 3.1, "mean_sound_speed_km_per_s": 3.46, "debye_temperature_K": 435, "minimum_lattice_thermal_conductivity_W_per_m_K": 1.2}, "measured": ["Measured on BaGe4O9 (hexagonal): density 5.09 g/cm³."], "structure": {"cell": {"a": 11.65, "c": 4.755}, "sites": [["Ba", "3e", 0.332, 0, 0], ["Ge", "1a", 0, 0, 0], ["Ge", "2d", "1/3", "2/3", 0.101], ["Ge", "3f", 0.821, 0, 0.5], ["Ge", "6g", 0.1498, 0.6625, 0.5916], ["O", "3f", 0.5179, 0, 0.5], ["O", "6g", 0.0636, 0.1518, 0.2352], ["O", "6g", 0.1115, 0.7868, 0.6916], ["O", "6g", 0.182, 0.5884, 0.8752], ["O", "6g", 0.2502, 0.5137, 0.3256]], "relaxed_in": "r²SCAN", "starting_structure": "a calculated one from the Materials Project"}, "ground_state": {"method": "r²SCAN", "program": "dft", "energy_above_hull_meV_per_atom": 0, "magnetic_order": "none"}, "run_times": {"this_property": ["r²SCAN relaxation in a fixed cell for the elastic constants, 5 runs (42 atoms, 45 k-points): from 50 s (4 steps) to 4.0 min (7 steps) on 16 vCPUs, summing to 13 min."]}}